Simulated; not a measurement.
{"formula": "Cr6C2N", "space_group": "P-31m", "property": "Bader charges", "method": {"name": "r²SCAN, with Bader's analysis of the density", "program": "our DFT code", "known_error": "In our tests on over 100 crystals, our DFT code's and VASP's mean charges of an element differed by 0.01 e in the median, and by about 0.3 e at most, in perchlorates, where our DFT code's match a calculation with all the electrons."}, "notes": ["A Bader charge is not an oxidation state: in a salt it's usually smaller, and in an alloy it also counts how the atoms share the space.", "Our own script averages the atoms' charges, and gives any maximum of the density on a bond between two like atoms of a non-metal or metalloid to those atoms.", "Electrons between the atoms, as in an electride, count as an atom's unless the density has a maximum there.", "The remaining notes are on the crystal's structure and ground state.", "r²SCAN can give a metal moments that are too large, or that the real one lacks, and can choose the wrong order.", "r²SCAN puts the magnetic metals Cr, Fe and Co too low in energy beside many of their compounds, so this crystal's energy above the hull may be too high."], "caution": "The crystal's structure or ground state is in some doubt; see the notes after the results.", "structure": {"cell": {"a": 4.893, "c": 4.455}, "sites": [["Cr", "6k", 0.3358, 0, 0.2548], ["C", "2c", "1/3", "2/3", 0], ["N", "1b", 0, 0, 0.5]], "relaxed_in": "r²SCAN", "starting_structure": "a calculated one, made by putting other elements into a structure from the Materials Project or the Crystallography Open Database and relaxing it with the learned potential PET-OMat"}, "values": {"mean_charges_e": {"Cr": 0.83, "C": -1.63, "N": -1.7}, "mean_basin_volumes_Å3": {"Cr": 10.5, "C": 9.9, "N": 9.5}}, "ground_state": {"method": "r²SCAN", "program": "our DFT code", "energy_above_hull_meV_per_atom": 76, "magnetic_order": "antiferromagnetic"}, "notes_on_the_results": {"notes": ["The remaining notes are on the crystal's structure and ground state.", "In its magnetic order, a distortion strains the crystal by up to 1.1% and shifts atoms by up to 0.09 Å, which is averaged out in the structure that is given."]}, "run_times": {"this_property": ["Our DFT code, r²SCAN single point with Bader charges (18 atoms, 600 k-points, spin-polarised): 64 s on 16 vCPUs (AMD EPYC)."]}}